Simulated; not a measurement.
{"formula": "V2Co2Au", "space_group": "P4/mbm", "property": "magnetocrystalline anisotropy and orbital moments", "method": {"name": "r²SCAN with spin–orbit coupling, in the projected form, by second variation, summed by tetrahedra, without the spins' canting", "program": "dft", "known_error": "On 20 ferromagnetic metals in our tests, given their measured structures and orders, it had the measured easy direction for 16 and the anisotropy constant within a factor of two for 10, but another order can reverse its sign. r²SCAN has no unique form for spins that can tilt. On 60 random magnets with small cells, in the DFT code but with smearing, older PAW data and coarser k-meshes, the spin–orbit part in its multicollinear form, which we trust less, differed from the projected form's by a median of 21%, and had the other sign for 6."}, "notes": ["With so heavy an element, second variation can be a third off a self-consistent result.", "The anisotropy is for 0 K, and includes the dipolar energy. We haven't tested the orbital moments against measurements.", "The remaining notes are on the crystal's structure and ground state.", "r²SCAN puts the magnetic metals Cr, Fe and Co too low in energy beside many of their compounds, so one that has been made can seem unstable, most of all where that element is among its competing phases.", "r²SCAN can give a metal moments that are too large, or that the real one lacks, and can choose the wrong order."], "values": {"anisotropy_constant_MJ_per_m3": 1.33, "anisotropy_energy_meV_per_magnetic_atom": 0.27, "easy_axis": "c", "direction_is_clear_of_the_k_point_error": true, "orbital_moments_μB": {"spins along c": {"V": 0.002, "Co": 0.035}, "spins along [110]": {"V": -0.001, "Co": 0.035}}}, "structure": {"cell": {"a": 6.809, "c": 2.755}, "sites": [["V", "4g", 0.1635, 0.6635, 0], ["Co", "4h", 0.3697, 0.8697, 0.5], ["Au", "2b", 0, 0, 0.5]], "relaxed_in": "r²SCAN", "starting_structure": "a calculated one from the Alexandria database"}, "ground_state": {"method": "r²SCAN", "program": "dft", "energy_above_hull_meV_per_atom": 119, "magnetic_order": "antiferromagnetic"}, "notes_on_the_results": {"notes": ["In the calculated order, spins are parallel out to 3.73 Å, and opposed in all of the Co–Co pairs at 3.77 Å and in all at 4.67 Å. The real crystal's pattern can be another.", "Spin–orbit coupling is added to the collinear state by second variation. In r²SCAN the spin moments within atomic spheres are V ±0.16, Co ±0.97 μB.", "The easy axis is c. Spins at right angles to it, along [110], cost 0.265 meV per magnetic atom more, so K = 1.33 MJ/m³, to within about 0.09 from the k-points and how they are summed.", "In meV per magnetic atom, the energy along [110] less that along c is made of +0.257 from spin–orbit coupling in second variation with smearing, +0.001 from removing the smearing and +0.008 from the dipolar fields between the atoms (without a sample's shape). Half the change in each element's spin–orbit energy is V +0.022, Co +0.124, Au +0.111. That splits what two elements cause together equally between them, and would add up to the first part if second order were exact.", "Orbital moments are means over a site's atoms, projected on orthogonalised (Löwdin) atomic orbitals, in second variation, and positive where parallel to the atom's spin.", "The dipolar part is summed over the spin density of the run without spin–orbit coupling. It leaves out each atom's field on itself, taking an atom to be all the points that lie nearest to it. With touching spheres as the atoms, it would be +0.007 meV per magnetic atom, in place of +0.008.", "In its projected form, r²SCAN sees the spin density only along the direction that is being tested, so a tilt of the spins away from that direction has no exchange field. Symmetry lets the spins cant when they lie along some of these directions. The projected form leaves out the energy of that canting, which can exceed the whole anisotropy, and reverse its sign.", "The finest k-mesh has 2,592 points. The directions' energies are summed on it by tetrahedra, which have no smearing but converge more slowly with the k-mesh. The density, the spin and orbital moments and the elements' shares have a Gaussian smearing of 0.1 eV. The PAW data and the cutoff, of 561 eV, are the defaults of the DFT code."]}, "run_times": {"this_property": ["r²SCAN single point (10 atoms, 324 k-points, spin-polarised): 26 s on 8 vCPUs (Intel Xeon).", "NumPy and SciPy, dipolar sum over the spin density: 4 s on 8 vCPUs (Intel Xeon).", "r²SCAN single point with force-theorem magnetic anisotropy, continued from the converged state (10 atoms, 324 k-points, 2,592-point k-mesh for the non-self-consistent bands, spin-polarised): 3.5 min on 8 vCPUs (Intel Xeon).", "Together these used 32 vCPU-minutes."]}}